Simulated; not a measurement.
{"formula": "Ba2BiInO6", "space_group": "Fm-3m", "property": "vacancy", "of": {"defect": "In vacancy", "charge": 0}, "method": {"name": "r²SCAN supercell, relaxed in a fixed cell", "program": "dft", "known_error": "In 25 pure metals the vacancy's energy was 0.3 eV from the measured one on average and up to 1.1 eV off, and five vacancies other than O's in compounds with a gap were 0.2 to 1.1 eV too low; no alloy or metallic compound was checked, and of magnetic compounds only two oxides, whose O vacancies were 0.3 and 0.9 eV too high."}, "notes": ["Only the neutral defect was calculated, though in a crystal with a gap a charged one may cost less.", "The values leave out spin–orbit coupling.", "The remaining notes are on the crystal's structure and ground state.", "The ground state's two gaps alone don't show whether spin–orbit coupling has inverted the bands.", "The gap of an oxide of Zn, Cd, In or tetravalent Sn in r²SCAN is often half the real one."], "structure": {"cell": {"a": 8.463}, "sites": [["Ba", "8c", 0.25, 0.25, 0.25], ["Bi", "4a", 0, 0, 0], ["In", "4b", 0.5, 0.5, 0.5], ["O", "24e", 0.247, 0, 0]], "relaxed_in": "r²SCAN", "starting_structure": "a calculated one from the Materials Cloud three-dimensional crystals database, as copied in the data set Massive Atomic Diversity"}, "values": {"formation_energy_with_its_atom_put_in_its_element_eV": null, "element_as": null, "change_of_net_moment_muB": null}, "ground_state": {"method": "r²SCAN", "program": "dft", "energy_above_hull_meV_per_atom": 0, "magnetic_order": "none"}, "notes_on_the_results": {"notes": ["Its energy isn't settled. One Ba lies 7.0 Å away, about as far as the supercell reaches, yet its bond to one O, which is 4.7 Å from the defect, goes from 3.00 to 3.33 Å. So the distortion may be that of the defect and its copies together, and a lone one's may differ. The crystal itself has a lower form, into which the defect lets it relax. With the atom put back, the supercell of 60 atoms relaxes to 5 meV per atom under the crystal, or 0.29 eV in all. There O has moved furthest, by 0.27 Å, and to within 0.1 Å the space group is C2/m. In a metal, so small a gain may come from the sampling of k-points. The electrons or holes that it frees crowd the bands of so small a supercell, which can make its energy far too high. In a supercell of 60 atoms that repeats every 10.4 Å, the calculation gave 6.83 eV for the vacancy, against tetragonal In (space group I4/mmm). That is after 1.67 eV was taken off, by an estimate, for electrons or holes that crowd the bands. The vacancy is set against the supercell relaxed without it, which lies 0.29 eV under the undistorted crystal. A lone vacancy's energy in this crystal may be very different, so nothing here counts as a value. A learned potential (PET-OMat) finds the crystal itself ready to distort, as DFT does, so DFT started from the undistorted crystal. There was no general search for other minima, and one may be lower. Two further starting structures for DFT had a new bond between two of the vacancy's anions, or one anion moved into the empty site. One of the second kind gave the lowest form. Its lead over the other forms may include the crystal's own gain."]}, "run_times": {"this_property": ["The learned potential PET-OMat, relaxations of a supercell with a vacancy (59 atoms, 1 defect position): 78 s on 16 vCPUs (AMD EPYC).", "r²SCAN relaxation in a fixed cell, 4 runs (3×3×3 k-mesh): from 51 s (59 atoms, 7 steps) to 3.0 min (59 atoms, 14 steps) on 16 vCPUs, summing to 7.2 min.", "r²SCAN single point, 2 runs (10 atoms): 7 s (162 k-points) and 2.2 min (1,080 k-points) on 4 vCPUs (AMD EPYC).", "r²SCAN single point, 3 runs (180 k-points): from 4.7 min (60 atoms) to 5.6 min (59 atoms) on 16 vCPUs (Intel Xeon), summing to 15 min.", "Together these used 6.5 vCPU-hours.", "Its runs, timed or not, include those on the perfect crystal, but not any shared ones behind its element's energy."]}}